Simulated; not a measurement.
{"formula": "CsIn4Cl5", "space_group": "C2/m", "property": "refractive index and optical absorption", "method": {"name": "r²SCAN+rVV10 by independent particles, moved to HSE06's gap, without excitons, local fields, phonons or spin–orbit coupling", "program": "dft", "known_error": "In our tests on 54 crystals with direct gaps over 1.2 eV, it missed the refractive index measured below the gap by 3% on average, while Abbe numbers were about a quarter too high, and absorption near the edge was often only half the measured."}, "notes": ["The onsets share the error of HSE06's gap. In our tests on 31 oxides and halides of Zn, Cd, Ga, In, Ge, Sn or Sb, HSE06's gap was nearly always narrower than the measured one, by 0.55 eV on average.", "Coordinates of k are in the reciprocal axes of the conventional cell.", "The remaining notes are on the crystal's structure and ground state.", "The gap of a halide in r²SCAN+rVV10 is typically 25 to 35% too narrow, by our tests."], "values": {"refractive_index_at_long_wavelengths": 2.11, "electronic_permittivity": 4.46, "refractive_index_at_589_nm": 2.27, "refractive_index_at_589_nm_by_polarisation": {"at 45° from c": 2.25, "along b": 2.27, "at 17° from a": 2.29}, "birefringence_at_long_wavelengths": 0.016, "birefringence_at_589_nm": 0.034, "abbe_number": null, "onset_of_direct_absorption_at_1_per_μm_eV": 2.7, "onset_above_band_gap_eV": 0.1, "onset_of_direct_absorption_at_10_per_μm_eV": 2.99, "direct_absorption_at_589_nm_per_μm": 0, "efficiency_of_an_ideal_solar_cell_0.5_μm_thick_by_direct_absorption_percent": 8.5}, "structure": {"cell": {"a": 15.002, "b": 4.653, "c": 10.791, "beta": 117.89}, "sites": [["Cs", "2a", 0, 0, 0], ["In", "4i", 0.199, 0, 0.7907], ["In", "4i", 0.4001, 0, 0.5953], ["Cl", "2c", 0, 0, 0.5], ["Cl", "4i", 0.2099, 0, 0.3313], ["Cl", "4i", 0.376, 0, 0.0936]], "relaxed_in": "r²SCAN+rVV10", "starting_structure": "a calculated one from the Alexandria database"}, "ground_state": {"method": "r²SCAN+rVV10", "program": "dft", "energy_above_hull_meV_per_atom": 120, "magnetic_order": "none"}, "notes_on_the_results": {"notes": ["Every transition is moved up by 0.50 eV, which makes the least direct gap 2.66 eV, as in HSE06. The band gap in HSE06 is 2.60 eV, and without phonons nothing is absorbed between the two.", "The transition across r²SCAN+rVV10's least direct gap, at the zone-boundary point k = (0, 0, 0.5), is allowed: its Kane energy 2|p|²/m is 1.29 eV, as a mean over polarisations.", "Some polarisation reaches 1 per μm at 2.66 eV, and at 2.81 eV all of them do, a spread of 0.15 eV. The first polarisation lies along a and the last along b, 90° apart.", "Up to 10 eV, the mean ε₂, smoothed by 0.1 eV, has peaks of 6.9 at 5.6 eV and 4.2 at 8.2 eV.", "The mean index rises by 0.1864 from 656 to 486 nm, for an Abbe number of 6.8, which doesn't count, since the crystal absorbs at or near those wavelengths.", "Sunlight (AM1.5G) offers 5.0 mA/cm² above the band gap of 2.60 eV, of which a film 500 nm thick on a mirror, with no reflection at its front, absorbs 4.0 by direct transitions. With only the radiative loss of a perfect absorber with that gap, a film's efficiency would be 8.5%."]}, "run_times": {"this_property": ["HSE06 single point with band energies (10 atoms, 30 k-points, bands at 6 k-points): 19 s on 16 vCPUs (Intel Xeon).", "r²SCAN+rVV10 single point with independent-particle optics (10 atoms, 54 k-points, 106 bands, k·p interpolation between the k-points): 83 s on 4 vCPUs (Intel Xeon).", "r²SCAN+rVV10 single point with independent-particle optics (10 atoms, 54 k-points, 1 k-point for the optics, 21 empty bands): 52 s on 4 vCPUs (Intel Xeon).", "Together these used 14 vCPU-minutes."]}}